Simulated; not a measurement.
{"formula": "GdRh3Si2", "space_group": "P6/mmm", "property": "relaxed structure and formation energy", "method": {"name": "r²SCAN", "program": "dft", "known_error": "On alloys and other crystals with few anions or none in our tests, it missed measured formation enthalpies by 0.05 eV per atom and volumes by 1.5% on average. Its competing phases and elements may have used one too. Put on one zero, their energies agreed within 0.13 meV per atom in nine of ten, but about one magnetic run in fifty ended in another state."}, "notes": ["A learned potential took the relaxation's first steps, and DFT finished it. No distortion of lower symmetry was looked for, except any that an order of spins or orbitals brings, so the crystal may be unstable against one.", "The hull is built from a list of measured and predicted phases of these elements, in the same method. Most of those were relaxed by a learned potential and then loosely by DFT, which in a few left the potential's cell as it was.", "In our tests the cohesive energies of 22 transition metals missed by 0.4 eV per atom on average, and a compound carries its elements' errors in proportion.", "The states at the Fermi level are averaged over about 0.1 eV.", "The formation energy is relative to ferromagnetic hcp Gd, fcc Rh and diamond Si.", "A real form can lie above another if it is made at high pressure or temperature. DFT can also misrank two forms, as r²SCAN puts rutile above anatase, and hcp Co above bcc.", "r²SCAN can choose the wrong magnetic order in a metal."], "values": {"formation_energy_eV_per_atom": -1.062, "energy_above_hull_meV_per_atom": 51, "cohesive_energy_eV_per_atom": 6.01, "band_gap_eV": 0.0, "states_at_fermi_level_per_eV_per_atom": 0.24, "unenhanced_sommerfeld_coefficient_mJ_per_K2_per_mol_of_atoms": 0.57, "density_g_per_cm3": 9.04, "volume_Å3_per_atom": 15.99, "magnetic_order": "ferromagnetic", "kind_of_order_is_decided_in_this_method": true, "net_moment_μB_per_formula_unit": 7.07, "dimensions_of_bonding": 3, "is_polar": false, "nearest_neighbours_Å": {"Rh–Si": 2.42, "Gd–Si": 3.19}, "neighbours": {"Gd": "6 Si at 3.19 Å, 12 Rh at 3.30 Å and 2 Gd at 3.64 Å", "Rh": "4 Si at 2.42 Å, 4 Rh at 2.76 Å and 4 Gd at 3.30 Å", "Si": "6 Rh at 2.42 Å, 3 Gd at 3.19 Å and 3 Si at 3.19 Å"}, "lowest_mixture_of_other_formulas": [{"formula": "GdRh6Si4", "space_group": "P-6m2", "share_of_atoms": 0.458, "formation_energy_eV_per_atom": -1.036, "structure_is_by_analogy": true}, {"formula": "GdRh2Si", "space_group": "Cmcm", "share_of_atoms": 0.333, "formation_energy_eV_per_atom": -1.064, "structure_is_by_analogy": true}, {"formula": "GdRh2Si2", "space_group": "I4/mmm", "share_of_atoms": 0.208, "formation_energy_eV_per_atom": -1.169, "structure_is_from": "the Materials Project"}], "energy_above_that_mixture_meV_per_atom": 11}, "structure": {"cell": {"a": 5.518, "c": 3.639}, "sites": [["Gd", "1a", 0, 0, 0], ["Rh", "3g", 0.5, 0, 0.5], ["Si", "2c", "1/3", "2/3", 0]], "relaxed_in": "r²SCAN", "before_relaxation": {"source": "a calculated one from the Materials Project", "space_group": "P6/mmm", "cell": {"a": 5.513, "c": 3.649}, "sites": [["Gd", "1a", 0, 0, 0], ["Rh", "3g", 0.5, 0, 0.5], ["Si", "2c", "1/3", "2/3", 0]]}}, "notes_on_the_results": {"notes": ["The crystal lies 51 meV per atom above another structure of this formula, one built by analogy with a form of CeRh₃Si₂, in space group Imma. That structure has a formation energy of −1.113 eV per atom and 15.8 Å³ per atom, and is listed with 12 atoms in its primitive cell. On its own mesh of k-points, that structure's gap is zero in r²SCAN.", "The relaxed crystal is itself among the listed phases, one from the Materials Project, and the Materials Project or the COD lists a sample in its space group."]}, "run_times": {"relaxation_and_ground_state": ["r²SCAN single point, 8 runs (spin-polarised): from 9 s (6 atoms, 112 k-points) to 25 s (6 atoms, 2,304 k-points) on 4 vCPUs (AMD EPYC), summing to 1.8 min.", "r²SCAN single point, 7 runs (spin-polarised): from 10 s (12 atoms, 264 k-points, light settings) to 2.0 min (24 atoms, 576 k-points) on 16 vCPUs (AMD EPYC), summing to 4.1 min.", "r²SCAN relaxation, 5 runs (spin-polarised): from 8 s (6 atoms, 490 k-points, 5 steps) to 3.6 min (24 atoms, 576 k-points, 4 steps) on 16 vCPUs, summing to 5.2 min.", "r²SCAN single point with band energies (6 atoms, 2,304 k-points, bands at 190 k-points, spin-polarised): 14 s on 16 vCPUs (AMD EPYC).", "Together these used 2.7 vCPU-hours."]}}